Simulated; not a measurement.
{"formula": "EuIrAgH6", "space_group": "F-43m", "property": "Bader charges", "method": {"name": "r²SCAN, with Bader's analysis of the density", "program": "our DFT code", "known_error": "In our tests on over 100 crystals, our DFT code's and VASP's mean charges of an element differed by 0.01 e in the median, and by about 0.3 e at most, in perchlorates, where our DFT code's match a calculation with all the electrons."}, "notes": ["A Bader charge is not an oxidation state: in a salt it's usually smaller, and in an alloy it also counts how the atoms share the space.", "Our own script averages the atoms' charges, and gives any maximum of the density on a bond between two like atoms of a non-metal or metalloid to those atoms.", "The values leave out spin–orbit coupling.", "The remaining notes are on the crystal's structure and ground state.", "r²SCAN can make the volume of a compound of divalent Eu 5% too small.", "r²SCAN puts europium's filled 4f states too high, so the real gap may be much wider than r²SCAN's.", "With spin–orbit coupling a gap in r²SCAN is usually too narrow, so it needn't be nearer the real one than the gap without.", "r²SCAN can choose the wrong magnetic order, or give one to a crystal that really has none."], "values": {"mean_charges_e": {"Eu": 1.5, "Ir": 0.0, "Ag": 0.42, "H": -0.32}, "mean_basin_volumes_Å3": {"Eu": 18.2, "Ir": 16.8, "Ag": 19.1, "H": 6.6}}, "structure": {"cell": {"a": 7.217}, "sites": [["Eu", "4a", 0, 0, 0], ["Ir", "4c", 0.25, 0.25, 0.25], ["Ag", "4b", 0.5, 0.5, 0.5], ["H", "24g", 0.018, 0.25, 0.25]], "relaxed_in": "r²SCAN", "starting_structure": "a calculated one, made by putting other elements into a structure from the Materials Project or the Crystallography Open Database and relaxing it with the learned potential PET-OMat"}, "ground_state": {"method": "r²SCAN", "program": "our DFT code", "energy_above_hull_meV_per_atom": 0, "magnetic_order": "ferromagnetic"}, "run_times": {"this_property": ["Our DFT code, r²SCAN single point with Bader charges (9 atoms, 8×8×8 k-mesh, spin-polarised): 27 s on 4 vCPUs (Intel Xeon)."]}}